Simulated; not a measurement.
{"formula": "Ca2(BO3)Cl", "space_group": "P2_1/c", "property": "electronic permittivity and Born charges", "method": {"name": "HSE06 perturbation theory, with the ions held, on the structure from r²SCAN", "program": "dft", "known_error": "In our tests of HSE06 on 19 crystals without moments, the electronic permittivity was typically 2% from the measured one, and at worst 35% too low."}, "notes": ["The indices and the reflectance, at normal incidence, hold well below the gap and above the vibrations, and the polarisability is by Clausius and Mossotti's relation. A single permittivity is a mean over directions, and the single index and the reflectance follow from the mean electronic permittivity. The principal indices are listed lowest first, and the birefringence is their spread.", "Tensors have x along a and y in the plane of a and b, and a Born tensor is that of the atom at its site's listed position, with a row for each direction of the field. An element's sites are numbered in the structure's order.", "The structure's stability wasn't tested in HSE06.", "The remaining notes are on the crystal's structure and ground state.", "The gap in r²SCAN is typically 20 to 30% too narrow, by our tests."], "structure": {"cell": {"a": 3.937, "b": 8.69, "c": 12.383, "beta": 100.43}, "sites": [["Ca", "4e", 0.1703, 0.1205, 0.1169], ["Ca", "4e", 0.2049, 0.6179, 0.1389], ["B", "4e", 0.2095, 0.1337, 0.8442], ["O", "4e", 0.0166, 0.1403, 0.9273], ["O", "4e", 0.2761, 0.2299, 0.2954], ["O", "4e", 0.3013, 0.5098, 0.3117], ["Cl", "4e", 0.3033, 0.6267, 0.9119]], "relaxed_in": "r²SCAN", "starting_structure": "a measured one from the Crystallography Open Database"}, "values": {"electronic_permittivity": 2.81, "refractive_index": 1.68, "principal_refractive_indices": [1.642, 1.687, 1.698], "birefringence": 0.055, "reflectance_below_the_gap": 0.064, "electronic_polarisability_Å3_per_formula_unit": 9.35, "electronic_permittivity_tensor": [[2.79, 0, -0.07], [0, 2.88, 0], [-0.07, 0, 2.75]], "born_charges_e": [{"site": "Ca1", "mean": 2.38, "tensor": [[2.32, 0.06, 0.03], [0.01, 2.41, 0.04], [0.08, -0.04, 2.41]]}, {"site": "Ca2", "mean": 2.35, "tensor": [[2.47, -0.06, 0], [-0.02, 2.34, -0.1], [-0.01, -0.05, 2.25]]}, {"site": "B", "mean": 2.01, "tensor": [[1.5, -0.07, -0.96], [-0.13, 2.86, -0.06], [-1.0, -0.07, 1.69]]}, {"site": "O1", "mean": -1.83, "tensor": [[-1.61, 0.05, 0.57], [0.08, -1.79, -0.03], [0.52, 0.02, -2.1]]}, {"site": "O2", "mean": -1.88, "tensor": [[-1.72, 0.3, 0.16], [0.3, -2.23, -0.38], [0.19, -0.36, -1.68]]}, {"site": "O3", "mean": -1.87, "tensor": [[-1.67, -0.33, 0.17], [-0.37, -2.35, 0.35], [0.19, 0.29, -1.59]]}, {"site": "Cl", "mean": -1.17, "tensor": [[-1.27, 0, 0.04], [0, -1.24, 0.01], [0.05, 0.02, -0.98]]}]}, "ground_state": {"method": "r²SCAN", "program": "dft", "energy_above_hull_meV_per_atom": 0, "magnetic_order": "none"}, "run_times": {"this_property": ["HSE06 single point (28 atoms, 6 k-points): 25 s on 16 vCPUs (Intel Xeon).", "HSE06 DFPT permittivity and Born charges with their ground state (28 atoms, 6 k-points, further k-points of its own for the field's response): 77 s on 16 vCPUs (AMD EPYC).", "Together these used 27 vCPU-minutes."]}}